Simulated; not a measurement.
{"formula": "SrPtSb", "space_group": "P-6m2", "property": "shifts of the vibrations at Γ with pressure", "method": {"name": "harmonic modes at Γ, from force constants by displacements in r²SCAN+rVV10, in cells with 2% less and more volume, with the shape and atoms relaxed", "program": "The DFT code, with our own scripts for the modes and their slopes", "known_error": "In our only test on a metal, Sb, the slope was nearly twice the measured one, while in 14 insulators without moments, half of 62 measured slopes, all under 10 cm⁻¹ per GPa, were met within 0.4."}, "notes": ["A Grüneisen parameter is −d ln ν/d ln V, and a slope is that times the frequency over the bulk modulus, both at zero pressure and 0 K.", "In our tests, two codes' Grüneisen parameters differed by up to 0.15 for lines above 170 cm⁻¹, and mostly by up to 0.4 for those from 90 to 150, and none under 90 was compared. For a line near 90 cm⁻¹ that pressure softens fast, they were −5.9 and −4.4.", "In our tests on 20 non-magnetic metals in r²SCAN, 1.5 times the k-points along each axis changed the highest line's Grüneisen parameter by 3% or less in 18, and by 10 and 14% in the other two.", "The k-points can move a metal's low modes far: in our tests a denser mesh raised one by half in one metal, and made a large imaginary one real in another.", "The values leave out spin–orbit coupling.", "The remaining notes are on the crystal's structure and ground state.", "A real form can lie above another if it is made at high pressure or temperature. DFT can also misrank two forms, as r²SCAN puts rutile above anatase, and hcp Co above bcc."], "caution": "Some of these results are doubtful; see the notes after them.", "values": {"highest_mode_slope_cm-1_per_GPa": 3.3, "highest_mode_gruneisen_parameter": 1.06, "least_gruneisen_parameter_of_modes_from_50_cm-1": 1.06, "modes": [{"frequency_cm-1": 74, "symmetry": "A2″", "allowed_in": "infrared", "gruneisen_parameter": 1.9, "slope_cm-1_per_GPa": 2.3, "kinetic_energy_and_motion": "Pt 52%, Sb 33%, Sr 16%"}, {"frequency_cm-1": 100, "symmetry": "E′", "allowed_in": "Raman and infrared", "gruneisen_parameter": 2.6, "slope_cm-1_per_GPa": 4.2, "kinetic_energy_and_motion": "Sr 77%, Pt 21%"}, {"frequency_cm-1": 134, "symmetry": "A2″", "allowed_in": "infrared", "gruneisen_parameter": 1.7, "slope_cm-1_per_GPa": 3.8, "kinetic_energy_and_motion": "Sr 63%, Sb 37%"}, {"frequency_cm-1": 194, "symmetry": "E′", "allowed_in": "Raman and infrared", "gruneisen_parameter": 1.06, "slope_cm-1_per_GPa": 3.3, "kinetic_energy_and_motion": "Sb 67%, Pt 31%; stretches Pt–Sb"}], "bulk_modulus_GPa": 62, "percent_change_of_axes_for_1_percent_of_volume": {"a": 0.13, "c": 0.74}}, "structure": {"cell": {"a": 4.514, "c": 4.512}, "sites": [["Sr", "1a", 0, 0, 0], ["Pt", "1d", "1/3", "2/3", 0.5], ["Sb", "1f", "2/3", "1/3", 0.5]], "relaxed_in": "r²SCAN+rVV10", "starting_structure": "a calculated one from the Materials Project"}, "ground_state": {"method": "r²SCAN+rVV10", "program": "dft", "energy_above_hull_meV_per_atom": 6, "magnetic_order": "none"}, "notes_on_the_results": {"notes": ["If it's really a metal, free electrons largely hide the infrared lines.", "A separate calculation of its harmonic spectrum, by frozen waves, found no imaginary mode at its own wavevectors.", "The remaining notes are on the crystal's structure and ground state.", "The crystal lies 6 meV per atom above another structure of this formula, one from Alexandria in space group I4_1md."]}, "run_times": {"this_property": ["r²SCAN+rVV10 relaxation in a fixed cell, 7 runs (3 atoms, 15×15×15 k-mesh, 1 step): 7 to 9 s each on 16 vCPUs (AMD EPYC), summing to 57 s.", "r²SCAN+rVV10 finite-difference Γ-point phonons with their ground state, 3 runs (3 atoms, 15×15×15 k-mesh): 1.7 to 1.9 min each on 16 vCPUs (AMD EPYC), summing to 5.2 min.", "Together these used 99 vCPU-minutes."]}}